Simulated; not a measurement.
{"formula": "CsLu7Se11", "space_group": "Cmce", "property": "the band gap in the modified Becke–Johnson potential, a semilocal stand-in for a hybrid", "method": {"name": "the mBJ potential, starting from the crystal as relaxed in r²SCAN+rVV10", "program": "VASP 6.6.1", "run_in": "mBJ", "in_general": "Tran and Blaha's potential (2009) is made for gaps. It is self-consistent on the ground state's structure and magnetic order, without spin–orbit coupling. In our tests against measured gaps, it erred by 0.2 eV without bias for 29 common s–p semiconductors, where r²SCAN was 0.55 too low. mBJ averaged 0.7 too low for wide-gap insulators, 0.4 for empty d shells and 1.3 for copper(I). Open d shells can be far off. VASP gives the potential and its levels, and our own scripts find the band edges.", "caveats": ["The authors of mBJ fitted its two parameters to the measured band gaps of 23 solids, and this crystal may have been among them."]}, "structure": {"cell": {"a": 15.807, "b": 13.809, "c": 19.452}, "sites": [["Cs", "8f", 0, 0.0863, 0.094], ["Lu", "8c", 0.25, 0.25, 0], ["Lu", "8d", 0.375, 0, 0], ["Lu", "8f", 0, 0.0945, 0.675], ["Lu", "16g", 0.1266, 0.1741, 0.3284], ["Lu", "16g", 0.2458, 0.0817, 0.8404], ["Se", "8e", 0.25, 0.2597, 0.25], ["Se", "8f", 0, 0.0763, 0.4111], ["Se", "8f", 0, 0.2382, 0.2463], ["Se", "16g", 0.1243, 0.1639, 0.582], ["Se", "16g", 0.1261, 0.1702, 0.9174], ["Se", "16g", 0.1286, 0.0012, 0.7469], ["Se", "16g", 0.2471, 0.0858, 0.4171]], "relaxed_in": "r²SCAN+rVV10", "starting_structure": "a measured one from the Crystallography Open Database"}, "values": {"band_gap_in_mBJ_in_eV": 2.26, "excess_of_the_least_direct_gap_over_the_band_gap_in_mBJ_in_eV": 0.09}, "notes_on_the_results": {"notes": ["Band gap in mBJ, by VASP, on the structure that r²SCAN+rVV10 gave: 2.26 eV, indirect, from Γ to the zone-boundary point k = (1, 0, 0). The least direct gap is 2.34 eV, at the zone-boundary point k = (1, 0, 0). Here k is in the reciprocal axes of the conventional cell.", "The potential's strength c, which follows from the cell's mean of |∇ρ|/ρ, is 1.26. Becke and Johnson's own potential has c = 1.", "Band gap in r²SCAN+rVV10 itself, by our DFT code in the ground state: 1.77 eV, indirect, from Γ to the zone-boundary point k = (1, 0, 0)."]}, "run_times": {"this_calculation": ["VASP, mBJ ground state and band-edge search (76 atoms, 8 k-points): 3.1 h on 60 vCPUs (AMD EPYC)."]}}